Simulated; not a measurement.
{"formula": "Nb2O5", "space_group": "C2/m", "property": "elastic stiffness", "method": {"name": "r²SCAN, from the stresses under strains of about 1% with the atoms relaxed, at 0 K", "program": "dft", "known_error": "In our tests of r²SCAN on semiconductors and insulators without moments, the bulk modulus was typically 6% from the measured one (167 crystals), and the shear modulus 4%, mostly too high (57)."}, "notes": ["The constants are the independent ones, in Voigt's notation, with x along a and y in the plane of a and b.", "The first three moduli are a polycrystal's, as Hill's means of Reuss's and Voigt's bounds, and they give the sound speeds and the Debye temperature. The hydrostatic bulk modulus is a single crystal's, in the limit of zero pressure. The minimum conductivity is Cahill's estimate of what vibrations alone would carry in the same solid fully disordered, at high temperature, and isn't the crystal's.", "An elastically stable crystal can still have unstable vibrations.", "The remaining notes are on the crystal's structure and ground state.", "The gap in r²SCAN is typically 20 to 30% too narrow, by our tests."], "caution": "The crystal's structure or ground state is in some doubt; see the notes after the results.", "values": {"bulk_modulus_GPa": 159, "shear_modulus_GPa": 55.3, "young_modulus_GPa": 149, "poisson_ratio": 0.34, "elastically_stable": true, "elastic_constants_GPa": {"C11": 290, "C12": 160, "C13": 91.4, "C22": 317, "C23": 63.6, "C33": 233, "C44": 53.1, "C55": 53.4, "C66": 25.4, "C15": -0.5, "C25": -5.5, "C35": 4.1, "C46": 1.5}, "density_g_per_cm3": 4.5, "hydrostatic_bulk_modulus_GPa": 155, "bulk_modulus_bounds_GPa": [155, 163], "shear_modulus_bounds_GPa": [49.1, 61.4], "universal_anisotropy_index": 1.3, "bulk_over_shear_modulus": 2.88, "young_moduli_along_x_y_z_GPa": [194, 228, 203], "linear_compressibilities_along_x_y_z_per_TPa": [1.45, 1.77, 3.25], "longitudinal_sound_speed_km_per_s": 7.19, "transverse_sound_speed_km_per_s": 3.51, "mean_sound_speed_km_per_s": 3.94, "debye_temperature_K": 486, "minimum_lattice_thermal_conductivity_W_per_m_K": 1.4}, "measured": ["Measured on Nb2O5 (P2/m): Poisson's ratio 0.32 (polycrystal, 295 K, sonic resonance).", "Measured on Nb2O5 (phase not stated): Young's modulus 171 GPa (ceramic, 298 K, extrapolated to zero porosity).", "Measured on Nb2O5 (phase not stated): Young's modulus 150 GPa (ceramic, 293 K, hot pressed, approximate).", "Measured on Nb2O5 (phase not stated): Young's modulus 180 GPa (298 K).", "Measured on Nb2O5 (phase not stated): density 4.47 g/cm³ (given as specific gravity).", "Measured on Nb2O5 (phase not stated): density 4.6 g/cm³ (given as specific gravity).", "Measured on Nb2O5 (phase not stated): density 4.5 g/cm³.", "Measured on Nb2O5 (P2/m): shear modulus 58.5 GPa (polycrystal, 295 K, sonic resonance)."], "structure": {"cell": {"a": 12.895, "b": 3.824, "c": 3.983, "beta": 90.7}, "sites": [["Nb", "4i", 0.1464, 0, 0.0665], ["O", "2a", 0, 0, 0], ["O", "4i", 0.1488, 0, 0.5121], ["O", "4i", 0.3152, 0, 0.996]], "relaxed_in": "r²SCAN", "starting_structure": "a calculated one from the Materials Project"}, "ground_state": {"method": "r²SCAN", "program": "dft", "energy_above_hull_meV_per_atom": 8, "magnetic_order": "none"}, "notes_on_the_results": {"notes": ["The remaining notes are on the crystal's structure and ground state.", "The crystal lies 8 meV per atom above another structure of this formula, a measured one (COD 1528678) in space group C2/c."]}, "run_times": {"this_property": ["r²SCAN relaxation in a fixed cell for the elastic constants, 5 runs (7 atoms, 192 k-points): from 8 s (1 step) to 39 s (5 steps) on 4 vCPUs (AMD EPYC), summing to 2.4 min.", "r²SCAN relaxation in a fixed cell for the elastic constants, 4 runs (7 atoms, 192 k-points): from 10 s (5 steps) to 21 s (6 steps) on 16 vCPUs, summing to 57 s.", "Together these used 25 vCPU-minutes."]}}